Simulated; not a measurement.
{"formula": "CdGa4As4S", "space_group": "R3m", "property": "point defect", "of": {"defect": "As on S's site"}, "method": {"name": "HSE06 supercell at one k-point, with the atoms held where r²SCAN left them after a search in PBEsol, and corrected for its size", "program": "VASP 6.6.1, with our DFT code for the band gap and the permittivities, and pydefect 0.10.1 for the correction", "known_error": "This sort of defect wasn't checked systematically, but donors' levels deeper than 0.1 eV were 0.3 eV from measured ones on average, and anion vacancies' 0.5 eV."}, "notes": ["Charges from +1 to −1 were calculated, in a supercell of 70 atoms whose images lie 10.6 Å apart. There, at one mean-value k-point, away from Γ, VASP relaxed eight defect structures with PBEsol, and then, with r²SCAN, the best at each charge that the defect held. A relaxation stops, often at its first step in the second functional, once it is predicted to gain under 4 meV more in the first or 8 meV in the second, and that gain is counted. One that runs out of steps may have up to 50 meV left. The size correction (after Kumagai and Oba) uses a static permittivity of 12.7 to 13.0 by axis.", "Only the nearest neighbours are listed, so longer bonds may be left out.", "A shallow level's depth isn't the hybrid's own, since the model takes its mass and permittivity from the study in r²SCAN."], "caution": "Some of these results are doubtful; see the notes after them.", "structure": {"cell": {"a": 4.02, "c": 49.762}, "sites": [["Cd", "3a", 0, 0, 0], ["Ga", "3a", 0, 0, 0.1997], ["Ga", "3a", 0, 0, 0.4016], ["Ga", "3a", 0, 0, 0.5984], ["Ga", "3a", 0, 0, 0.8006], ["As", "3a", 0, 0, 0.0521], ["As", "3a", 0, 0, 0.2492], ["As", "3a", 0, 0, 0.4512], ["As", "3a", 0, 0, 0.8502], ["S", "3a", 0, 0, 0.6447]], "relaxed_in": "r²SCAN", "starting_structure": "a calculated one from the Materials Project"}, "values": {"host_band_gap_eV": 1.24, "stable_charges": [0, -1], "transition_levels": [{"charges": "0/-1", "above_valence_band_eV": 0.04, "below_conduction_band_eV": 1.2, "kind": "shallow acceptor"}]}, "ground_state": {"method": "r²SCAN", "program": "our DFT code", "energy_above_hull_meV_per_atom": 7, "magnetic_order": "none"}, "notes_on_the_results": {"notes": ["VASP then ran HSE06 on two of the defect's structures and on the perfect cell, with the atoms held. Those are the states that were stable in r²SCAN or might become so, and the hybrid hasn't tested any other charge. The valence-band top is the perfect cell's highest level, moved by r²SCAN's step from its k-point to the true top, and the gap of 1.2 eV is HSE06's by our DFT code.", "As the Fermi level rises through the gap, the defect's charge goes from 0 to −1. (0/−1) is shallow: no deeper state of its hole was found, and a hydrogen-like model with a calculated band mass of 0.44 free-electron masses binds it by roughly 0.036 eV. No positive state was found to be stable in the gap.", "Counting from the valence-band top, the study from r²SCAN's energies, in the same gap, has (0/−1) shallow, about 0.036 eV from the valence-band top by a hydrogen-like model.", "At a charge of −1, it has 1 Ga at 2.34 Å and 3 Cd at 2.55 Å, where S had 1 Ga at 2.30 Å and 3 Cd at 2.56 Å.", "In HSE06 some of the charge is in a band at a charge of 0, so that state is left out.", "These further numbers aren't settled. A state at a charge of 0 isn't counted, since some of the charge is in a band. If it is counted, then by HSE06's own states, at 0 and −1, (0/−1) lies 0.04 eV above the valence-band top. The energy of so spread a hole depends on the cell. At its one k-point, the perfect crystal's highest filled level lies 0.21 eV below the valence-band top, and the hole gains up to 0.08 eV by exchange with itself.", "The remaining notes are on the crystal's structure and ground state.", "At its size, the gap in r²SCAN is typically 20 to 40% too narrow, by our tests, and can be under half the real one."]}, "run_times": {"this_property": ["Our DFT code, r²SCAN single point (10 atoms, 49 k-points): 11 s on 4 vCPUs (AMD EPYC).", "Our DFT code, HSE06 single point (10 atoms, 100 k-points): 47 min on 16 vCPUs (AMD EPYC).", "Our DFT code, r²SCAN single point with band energies (10 atoms, 100 k-points, bands at 4 k-points): 13 s on 4 vCPUs (AMD EPYC).", "Our DFT code, r²SCAN DFPT Γ-point phonons, permittivity and Born charges with their ground state (10 atoms, 121 k-points, 484-point k-mesh for the density and further k-points of its own for the field's response): 3.7 min on 16 vCPUs (AMD EPYC).", "pydefect, finite-size charge corrections, 8 runs: 2 to 3 s each on 4 vCPUs, summing to 20 s.", "Its runs, timed or not, include those on the perfect crystal, and the semilocal search for the defect's structures."]}}